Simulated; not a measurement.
{"formula": "Sr3Se2S", "space_group": "Immm", "property": "refractive index and optical absorption", "method": {"name": "r²SCAN+rVV10 by independent particles, moved to HSE06's gap, without excitons, local fields, phonons or spin–orbit coupling", "program": "dft", "known_error": "In our tests on 54 crystals with direct gaps over 1.2 eV, it missed the refractive index measured below the gap by 3% on average, while Abbe numbers were about a quarter too high, and absorption near the edge was often only half the measured."}, "notes": ["The onsets share the error of HSE06's gap. In our tests on 150 semiconductors to which it gave 1 to 4 eV, HSE06 missed the measured gap by 0.3 eV on average, and was up to about 1 eV too narrow in ionic ones.", "Coordinates of k are in the reciprocal axes of the conventional cell.", "The remaining notes are on the crystal's structure and ground state.", "The gap in r²SCAN+rVV10 is typically 20 to 30% too narrow, by our tests."], "caution": "Some of these results are doubtful; see the notes after them.", "structure": {"cell": {"a": 4.357, "b": 6.173, "c": 13.086}, "sites": [["Sr", "2a", 0, 0, 0], ["Sr", "4i", 0, 0, 0.3389], ["Se", "4j", 0.5, 0, 0.1677], ["S", "2d", 0.5, 0, 0.5]], "relaxed_in": "r²SCAN+rVV10", "starting_structure": "a calculated one from the Alexandria database"}, "values": {"refractive_index_at_long_wavelengths": 2.14, "electronic_permittivity": 4.59, "refractive_index_at_589_nm": 2.24, "birefringence_at_long_wavelengths": 0.001, "birefringence_at_589_nm": 0.002, "abbe_number": 16, "onset_of_direct_absorption_at_1_per_μm_eV": 3.7, "onset_above_band_gap_eV": 0.57, "onset_of_direct_absorption_at_10_per_μm_eV": 3.86, "direct_absorption_at_589_nm_per_μm": 0, "efficiency_of_an_ideal_solar_cell_0.5_μm_thick_by_direct_absorption_percent": 0.5}, "ground_state": {"method": "r²SCAN+rVV10", "program": "dft", "energy_above_hull_meV_per_atom": 7, "magnetic_order": "none"}, "notes_on_the_results": {"notes": ["Every transition is moved up by 0.52 eV, which makes the least direct gap 3.60 eV, as in HSE06. The band gap in HSE06 is 3.13 eV, and without phonons nothing is absorbed between the two.", "The transition across r²SCAN+rVV10's least direct gap, at the zone-boundary point k = (0, 0, 1), is forbidden or nearly so: its Kane energy 2|p|²/m is under 0.01 eV. The first transition at that point whose mean Kane energy is 1 eV or more lies 0.08 eV higher.", "The polarisations' onsets lie close together: their spread, from where one reaches 1 per μm to where all do, is 0.05 eV.", "Up to 11 eV, the mean ε₂, smoothed by 0.1 eV, has peaks of 6.9 at 6.9 eV and 6.9 at 7.7 eV.", "Sunlight (AM1.5G) offers 1.2 mA/cm² above the band gap of 3.13 eV, of which a film 500 nm thick on a mirror, with no reflection at its front, absorbs 0.2 by direct transitions. With only the radiative loss of a perfect absorber with that gap, a film's efficiency would be 0.5%. With so indirect a gap a real film also absorbs with a phonon's help, as silicon does, and could be far more efficient.", "Spin–orbit coupling, which is left out, narrows the band gap by 0.09 eV, and may move the onsets by as much."]}, "run_times": {"this_property": ["HSE06 single point with band energies (6 atoms, 48 k-points, bands at 3 k-points): 14 s on 16 vCPUs (AMD EPYC).", "r²SCAN+rVV10 single point with independent-particle optics, 2 runs (6 atoms, 120 k-points): 17 s (1 k-point for the optics, 29 empty bands) and 2.3 min (47 empty bands, k·p interpolation between the k-points) on 4 vCPUs (AMD EPYC).", "Together these used 14 vCPU-minutes."]}}